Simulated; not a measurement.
{"step": "Ir(hfac)* + O* → Ir(CF3C(O)CC(CF3)O)* + OH*", "abbreviations": {"hfac": "hexafluoroacetylacetonate, C5HO2F6"}, "face": "Ir(111)", "about": "Part of a network of reactions for the thermal atomic layer deposition of Ir on itself. The slab was cut from the crystal at rev-vdW-DF2's lattice (a = 3.859 Å), and is 11.1 Å thick, with its lowest 67% of atoms held. In rev-vdW-DF2's tests of this slab with Cl, CO and an adatom, a finer k-mesh than the energies' moved an energy of adsorption by up to 0.02 eV (1.0%), a wider cell (where the site was the same) by 0.05 eV (2.3%), and more held layers by 0.06 eV (2.9%), where the percentages are of those energies' mean size.", "method": "Plane-wave PAW DFT in our DFT code. rev-vdW-DF2 made the structures and vibrations, from starts that learned potentials proposed, and r²SCAN+rVV10, optB88-vdW and RPBE are single points on those structures. optB88-vdW is close kin to rev-vdW-DF2, so their agreement shows little, and RPBE has no dispersion, so it binds large fragments too weakly. A star marks what is adsorbed. Each fragment is alone in its cell on a clean face, where a film that grows is crowded and rough. Energies are electronic, with no zero-point energy unless they say so. The slab is Ir150, with its lowest 100 atoms held, in a cell of 1.61 nm² by 30 Å, with a dipole correction. Its k-mesh is 2×2 shifted for structures and 3×3 shifted for energies, which are extrapolated from a Gaussian smearing of 0.2 eV. Each energy had a search for lower electronic states. rev-vdW-DF2's also tested for a magnet, and the other methods have spin only where it found one. Wavenumbers are with the slab held still, so by the reduced mass the stretch of a bond to one of its atoms is too low, by up to about half where that atom is much the lighter. Reactants and products are each at their lowest found, and apart, from runs that aren't among those timed here. Atoms count as bonded within 1.22 times the sum of their covalent radii plus 0.1 Å, and hollows of different stacking aren't told apart.", "search": "The learned potential PET-MAD began 18 scans and 40 guesses with the bonds half made, and refined the lowest, which it also tried at 24 other places. Another learned potential climbed from 32 copies of the lowest tops. DFT tried 2 of the lowest paths, and a lower one may exist. Moves between sites and conformers are taken to be faster than the step. One calculator jumped between all these structures, which is the likely cause of any warning on its trajectory's energy.", "known_errors": ["Against 15 barriers of small molecules on Ru, Rh, Ir and NiAl, derived from measurements (three are those of functionals that match molecular beams, one of them RPBE), the mean absolute error was 0.41 eV (46% of the mean size) in rev-vdW-DF2, 0.50 (55%) in r²SCAN+rVV10, 0.35 (39%) in optB88-vdW and 0.16 (18%) in RPBE. On average rev-vdW-DF2 put the 7 from the gas 0.56 eV (77%) too low, the 5 splittings on the surface 0.29 eV (31%) too low and the 3 recombinations 0.28 eV (22%) too high. In rev-vdW-DF2, 29 differences between them of over 0.2 eV (0.87 on average) were 58% off, and 86% had the right sign. So rev-vdW-DF2 missed our pass mark (0.2 eV and 25%, with differences under 50% off and 85% right in sign). RPBE met it. Trends between faces are barely tested. No measured case had a halogen, a precursor or a large ligand, or was on Mo or a silicide.", "In all 26 whole reactions that were checked against tabulated enthalpies (of metal halides, carbonyls and RuO₄), all four methods put the way from the gaseous precursor to the film too far uphill, by a mean 1.6 to 1.9 eV a molecule (47% to 57% of the mean size). Their spread doesn't show this error, and how it's shared among the steps is unknown.", "A random 162 steps were searched again on PET-MAD alone, about three times as hard and from another seed. In rev-vdW-DF2 its top was over 0.1 eV lower (about 14% of a typical barrier) in 24, and that much higher in 11. Only 10 of the lower ones were converged saddles that lead to the products, and those were at most 0.5 eV lower.", "As a test of the program alone, VASP made r²SCAN+rVV10 single points on the same structures for 1099 steps of smaller fragments without spin. Its barriers differed from our DFT code's by a mean 0.004 eV (0.6% of their mean size), and by at most 0.03."], "outcome": "The top is a saddle that was converged on DFT's forces, with a negative curvature along its mode. DFT relaxations from its two sides gave the structures before and after it. Those could stop at 0.05 eV/Å, so either may be a shelf and no true minimum.", "top_above_the_reactants_eV": {"rev-vdW-DF2": 1.88, "r²SCAN+rVV10": 1.79, "optB88-vdW": 1.91, "RPBE": 2.95, "range": "1.16 eV, 54% of their mean size (0.12 eV without RPBE)"}, "reaction_energy_eV": {"rev-vdW-DF2": 0.25, "r²SCAN+rVV10": -0.09, "optB88-vdW": 0.38, "RPBE": 1.56, "range": "1.65 eV, 289% of their mean size (0.47 eV without RPBE)", "signs": "differ"}, "rates": {"about": "By transition-state theory, at kT/h over the highest in free energy of the top and the two sides, with no tunnelling, diffusion or count of equivalent paths. Where two fragments meet, a constant is per site, and is to be multiplied by both coverages. The adsorbate's atoms vibrate harmonically on a rigid slab, with imaginary modes and those under 50 cm⁻¹ raised to that, which understates the entropy of what is loosely bound.", "°C": [200, 300, 400], "forward": {"rev-vdW-DF2_zero_point_change_to_the_top_eV": -0.18, "rev-vdW-DF2_prefactor_over_the_top_at_300_°C_per_s": "2.1e+12", "log10_rate_constant_per_s": {"rev-vdW-DF2": [-5.8, -2.6, -0.4], "r²SCAN+rVV10": [-4.9, -1.8, 0.3], "optB88-vdW": [-6.2, -2.9, -0.6], "RPBE": [-17.3, -12.1, -8.4], "range": [12.4, 10.3, 8.7], "range_without_RPBE": [1.3, 1.1, 0.9]}}, "backward": {"rev-vdW-DF2_zero_point_change_to_the_top_eV": -0.11, "rev-vdW-DF2_prefactor_over_the_top_at_300_°C_per_s": "2.4e+13", "log10_rate_constant_per_s": {"rev-vdW-DF2": [-2.8, 0.0, 2.1], "r²SCAN+rVV10": [-5.5, -2.2, 0.1], "optB88-vdW": [-1.8, 0.9, 2.8], "RPBE": [-0.4, 2.0, 3.7], "range": [5.1, 4.2, 3.6], "range_without_RPBE": [3.7, 3.1, 2.7]}}}, "in_rev-vdW-DF2": {"apart": {"Ir(hfac)*": "Ir to 3 Ir", "O*": "O to 3 Ir", "Ir(CF3C(O)CC(CF3)O)*": "Ir to 3 Ir; O to 1 Ir; C to 2 Ir; C to 1 Ir", "OH*": "O to 2 Ir"}, "along_the_path": {"before": {"eV_against_the_top_on_the_structures_mesh": -1.47, "parting_C4–H5_Å": 1.09, "forming_H5–O16_Å": 2.44, "bonded": "Ir to 3 Ir; C to 1 Ir; O to 3 Ir"}, "top": {"eV_against_the_top_on_the_structures_mesh": 0.0, "parting_C4–H5_Å": 1.59, "forming_H5–O16_Å": 1.11, "bonded": "Ir to 3 Ir; C to 1 Ir; O to 2 Ir"}, "after": {"eV_against_the_top_on_the_structures_mesh": -0.12, "parting_C4–H5_Å": 2.56, "forming_H5–O16_Å": 0.98, "bonded": "Ir to 3 Ir; C to 1 Ir; O to 2 Ir"}}, "at_the_top": {"bonds_to_the_slab_Å": {"Ir1–Ir(s)": [2.5, 2.53, 2.53], "C4–Ir(s)": [2.15], "O16–Ir(s)": [2.1, 2.1]}, "own_bonds_Å": {"Ir1–O2": 2.1, "O2–C3": 1.27, "C3–C4": 1.46, "C4–C6": 1.46, "Ir1–O7": 2.1, "C6–O7": 1.27, "C6–C8": 1.55, "C8–F9": 1.34, "C8–F10": 1.36, "C8–F11": 1.34, "C3–C12": 1.55, "C12–F13": 1.34, "C12–F14": 1.34, "C12–F15": 1.36}, "bader_charge_e": -0.78, "bader_charges_e": {"Ir1": 0.45, "O2": -1.01, "C3": 0.79, "C4": -0.26, "C6": 0.79, "O7": -1.01, "C8": 1.8, "F9": -0.62, "F10": -0.61, "F11": -0.64, "C12": 1.8, "F13": -0.64, "F14": -0.62, "F15": -0.61, "O16": -0.88}, "work_function_eV": {"clean": 5.75, "with_it": 5.78}, "d_band_centre_of_the_bonded_atoms_when_clean_eV": -2.13, "largest_move_of_a_slab_atom_Å": 0.14, "wavenumbers_cm-1": "499i 36 38 46 52 59 66 72 109 122 143 154 161 185 217 242 257 281 282 316 385 390 458 471 482 484 501 564 570 614 666 669 723 777 797 930 1038 1057 1083 1086 1136 1147 1198 1204 1270 1293 1356 1434", "structure_Å": "Ir1 0.00 0.00 1.95; O2 -0.37 1.71 3.11; C3 -1.51 2.22 2.87; C4 -2.64 1.52 2.25; H5 -4.00 2.31 2.10; C6 -2.68 0.20 2.87; O7 -1.67 -0.53 3.11; C8 -3.95 -0.30 3.59; F9 -4.10 -1.63 3.47; F10 -3.81 -0.01 4.91; F11 -5.07 0.30 3.16; C12 -1.72 3.57 3.60; F13 -2.78 4.25 3.15; F14 -0.63 4.36 3.50; F15 -1.92 3.29 4.91; O16 -4.88 2.82 1.65; Ir(s) -1.34 -0.87 -0.01; Ir(s) 1.48 -0.85 0.11; Ir(s) 0.09 1.60 -0.01; Ir(s) -2.66 1.54 0.10; Ir(s) -5.41 1.56 0.05; Ir(s) -4.06 3.91 0.05"}}, "notes": ["Whatever has over nine atoms other than H is in a wider cell than the rest. Each energy is taken against its own cell's clean slab."], "run_times": ["a search for a fragment's poses with the learned potential PET-MAD (165 atoms): 1,698 s on 16 vCPUs (AMD EPYC).", "a search for a step's saddles with the learned potential PET-MAD (166 atoms): 5,676 s on 16 vCPUs (AMD EPYC).", "rev-vdW-DF2 search for a saddle and its ends in our DFT code, with the learned potential PET-MAD choosing the steps (166 atoms): 2,197 s on 16 vCPUs (AMD EPYC).", "rev-vdW-DF2 relaxation of a slab in our DFT code (150 atoms): 177 s on 16 vCPUs (AMD EPYC).", "a run of our DFT code that needed more memory, 2 runs (150 to 166 atoms): 260 to 450 s each on 16 vCPUs (AMD EPYC, Intel Xeon).", "rev-vdW-DF2 single point on a slab in our DFT code, with a search for lower electronic states, 2 runs (150 to 166 atoms): 962 to 3,017 s each on 32 vCPUs (AMD EPYC, Intel Xeon).", "r²SCAN+rVV10 single point on a slab in our DFT code, with a search for lower electronic states, 2 runs (150 to 166 atoms): 475 to 2,399 s each on 16 vCPUs (AMD EPYC, Intel Xeon).", "optB88-vdW single point on a slab in our DFT code, with a search for lower electronic states, 2 runs (150 to 166 atoms): 189 to 554 s each on 16 vCPUs (AMD EPYC, Intel Xeon).", "RPBE single point on a slab in our DFT code, with a search for lower electronic states, 2 runs (150 to 166 atoms): 123 to 448 s each on 16 vCPUs (AMD EPYC, Intel Xeon).", "rev-vdW-DF2 single point on a slab in our DFT code, with a search for lower electronic states (150 atoms): 111 s on 16 vCPUs (AMD EPYC).", "searches for saddles and their ends with a learned potential, and not DFT (166 atoms): 20 s on one shared H100.", "rev-vdW-DF2 force constants of an adsorbate by finite differences in our DFT code, 3 runs (166 atoms): 1,959 to 5,572 s each on 16 vCPUs (AMD EPYC, Intel Xeon)."]}